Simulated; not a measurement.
{"formula": "TaCrIr2", "space_group": "P4/mmm", "property": "magnetic moments under pressure", "method": {"name": "r²SCAN, from cells of slightly less and more volume with the shape and atoms relaxed, at 0 K", "program": "dft", "known_error": "In our tests of r²SCAN on three strongly magnetic metals, the net moment's fall with pressure was within 12% of the measured one in two of them, but three times too small in YFe₂, and in 29 crystals whose d ln m/d ln V was 1 or more, another meta-GGA found no magnetic order in half, and typically differed by a factor of two in the rest."}, "notes": ["The values leave out spin–orbit coupling.", "The remaining notes are on the crystal's structure and ground state.", "r²SCAN puts the magnetic metals Cr, Fe and Co too low in energy beside many of their compounds, so one that has been made can seem unstable, most of all where that element is among its competing phases.", "r²SCAN can give a metal moments that are too large, or that the real one lacks, and can choose the wrong order."], "caution": "The crystal's structure or ground state is in some doubt; see the notes after the results.", "values": {"log_moment_slope_with_log_volume": 1.06, "hydrostatic_bulk_modulus_GPa": 269}, "structure": {"cell": {"a": 4, "c": 3.71}, "sites": [["Ta", "1a", 0, 0, 0], ["Cr", "1c", 0.5, 0.5, 0], ["Ir", "2e", 0, 0.5, 0.5]], "relaxed_in": "r²SCAN", "starting_structure": "a calculated one from the Alexandria database"}, "ground_state": {"method": "r²SCAN", "program": "dft", "energy_above_hull_meV_per_atom": 6, "magnetic_order": "antiferromagnetic"}, "notes_on_the_results": {"notes": ["With 2% less and more volume (steps of 0.02 in ln V), and the shape and atoms relaxed, in the same magnetic order, the pressure changes by +5.63 and −5.14 GPa, which is a bulk modulus of 269 GPa. Each 1% of volume changes a by 0.38% and c by 0.23%.", "The integral of the spin density's size, which is 0.88 μB per atom, changes by −2.16% when squeezed and by +2.06% when stretched, so d ln m/d ln V is 1.06.", "The remaining notes are on the crystal's structure and ground state.", "In its magnetic order, a distortion strains the crystal by up to 0.4%, which is averaged out in the structure that is given."]}, "run_times": {"this_property": ["r²SCAN relaxation in a fixed cell, 6 runs (8 atoms, 720 k-points, spin-polarised, 1 step): 13 to 20 s each on 16 vCPUs, summing to 1.7 min."]}}